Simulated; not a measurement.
{"formula": "Na2YbNb2O7", "space_group": "Imm2", "property": "magnetic ground state among collinear orders", "method": {"name": "r²SCAN", "program": "dft", "known_error": "On compounds of Ce, Yb and the actinides in our tests, it told rightly whether a magnet has a net moment or is an antiferromagnet in 29 of 41, and gave moments to 30 of 43 that have no magnetic order. Its competing phases and elements may have used any of our builds. Put on one zero, their energies agreed within 0.13 meV per atom in nine of ten, but about one magnetic run in fifty ended in another state."}, "notes": ["The moments are spins alone, and a site's is that within a sphere whose radius is about 0.4 of its atom's shortest bond.", "The values with spin–orbit coupling rest on a further run, with no atom moved and the spins started along c. All the others leave it out.", "r²SCAN binds trivalent Yb too weakly, by about 0.6 eV for each Yb atom beyond its usual error, and divalent YbCl₂ by 0.4, in our tests against measurement. It also puts Yb's filled 4f levels too high, which narrows the gap of a compound of divalent Yb or closes it.", "Without a U, r²SCAN can turn an insulating oxide or halide with moments into a metal.", "r²SCAN can give a metal moments that are too large, or that the real one lacks, and can choose the wrong order."], "caution": "Some of these results are doubtful; see the notes after them.", "values": {"magnetic_order": "ferromagnetic", "kind_of_order_is_decided_in_this_method": false, "net_moment_μB_per_formula_unit": 0.25, "magnetisation_T": 0.019, "site_moments_μB": {"Yb": 0.28}, "spin_polarisation_at_fermi_level_percent": -84, "with_spin_orbit": {"sizes_of_spin_moments_μB": {"Yb": 0.18}, "net_spin_moment_μB_per_formula_unit": 0.18}, "without_it_on_the_same_k_points": {"sizes_of_spin_moments_μB": {"Yb": 0.28}, "net_spin_moment_μB_per_formula_unit": 0.28}, "list_of_orders": [{"order": "spins opposed in all of the Yb–Yb pairs at 3.97 Å, all at 4.10 Å and half at 10.07 Å", "energy_meV_per_magnetic_atom": -1.2}, {"order": "spins opposed in none of the Yb–Yb pairs at 3.97 Å, all at 4.10 Å and half at 10.07 Å", "energy_meV_per_magnetic_atom": -0.8}, {"order": "parallel spins", "energy_meV_per_magnetic_atom": 0}, {"order": "spins opposed in none of the Yb–Yb pairs at 3.97 Å, none at 4.10 Å and all at 10.07 Å", "energy_meV_per_magnetic_atom": 0.0}]}, "structure": {"cell": {"a": 3.969, "b": 19.319, "c": 4.096}, "sites": [["Na", "4d", 0, 0.2566, 0], ["Yb", "2a", 0, 0, 0.3966], ["Nb", "4d", 0, 0.3961, 0.4605], ["O", "2b", 0, 0.5, 0.5535], ["O", "4d", 0, 0.0896, -0.0174], ["O", "4d", 0, 0.2999, 0.5023], ["O", "4d", 0, 0.406, -0.0029]], "relaxed_in": "r²SCAN", "starting_structure": "a calculated one from the Alexandria database"}, "ground_state": {"method": "r²SCAN", "program": "dft", "energy_above_hull_meV_per_atom": 77}, "notes_on_the_results": {"notes": ["By their coarse meshes of k-points, the list's energies can be several meV off.", "The polarisation is averaged over about 0.1 eV, and is negative since it favours the minority spin.", "The crystal's relaxation moved far from the starting structure.", "The magnetic order is undecided, since the lowest states are too close to rank with confidence. The values are for one of them.", "This is the lowest state found from 14 collinear starts. The list's distances and energies, per Yb, are from rougher runs with fewer k-points, on the structure relaxed from parallel spins. With the full k-points, and relaxed only where that promised a gain, the best other state lies 1.0 meV per Yb higher. The list leaves out further states, from +1.7 up.", "Spin–orbit coupling takes the ground state's density of states at the Fermi level from 0.45 to 0.77 per eV per atom. So large a change may come from a sharp peak, and is then unreliable."]}}